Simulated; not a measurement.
{"formula": "Ca2Cu2Ga", "space_group": "Immm", "property": "optical response and colour of a metal", "method": {"name": "r²SCAN", "program": "dft", "known_error": "In our tests on 21 metals, its reflectance near 633 nm missed the measured one by 4 percentage points in the median, but by 19 to 28 in copper, TiN and AuAl₂, and in an earlier test by 38 in VN."}, "notes": ["The spectrum is that of independent particles, without local fields or spin–orbit coupling. The free electrons' damping isn't calculated, but taken as 0.1 eV. The transitions between bands are smeared by 0.1 eV, and their lifetimes, which would smooth peaks and dips, are left out.", "A reflectance is a flat surface's at normal incidence, and the colour is that of its mirror reflection in daylight. They and ε are means over polarisations. The film is free-standing and has that mean ε, and the sunlight is AM1.5G. The sphere is far smaller than the wavelength, and a value for a range is a mean over photon energy.", "r²SCAN puts the filled d bands of Cu too high, so any transitions from them begin too low, in a true metal by some tenths of an eV.", "The lowest plasmon is taken as the first energy at which ε₁ rises through zero with an ε₂ under 2, or under 5 if that zero is sharp. The strongest peak of energy loss can lie far higher."], "values": {"unscreened_plasma_energy_of_free_electrons_eV": 4.46, "least_unscreened_plasma_energy_over_polarisations_eV": 2.7, "polarisation_of_plasmon_and_onset": "along a", "lowest_plasmon_eV": 3.23, "interband_onset_eV": null, "width_of_clear_window_above_plasmon_eV": 0.0, "reflectance_percent": {"450 nm": 58, "550 nm": 66, "633 nm": 67, "650 nm": 68}, "permittivity_at_633_nm": {"ε1": -10, "ε2": 10}, "interband_ε2": {"0.5 eV": 35, "0.75 eV": 67, "1 eV": 39, "1.25 eV": 24, "1.5 eV": 24, "2 eV": 9.7, "3 eV": 4.9, "5 eV": 5.0}, "plasmonic_quality_−ε1/ε2_at_633_nm": 1.0, "colour_CIELAB": {"L*": 85, "a*": -2, "b*": 7, "C*": 7}, "sunlight_absorbed_by_an_opaque_piece_percent": 32, "daylight_through_a_10_nm_film_percent": 39, "width_of_hyperbolic_range_eV": 0.0, "absorption_of_a_small_sphere_in_water_um2_per_um3": {"400 to 700 nm": 34, "700 to 1350 nm": 5.0}, "mean_interband_ε2_from_800_to_2500_nm": 40}, "structure": {"cell": {"a": 4.264, "b": 5.359, "c": 8.97}, "sites": [["Ca", "4i", 0, 0, 0.3058], ["Cu", "4g", 0, 0.2529, 0], ["Ga", "2b", 0, 0.5, 0.5]], "relaxed_in": "r²SCAN", "starting_structure": "a calculated one from the Materials Project"}, "ground_state": {"method": "r²SCAN", "program": "dft", "energy_above_hull_meV_per_atom": 0, "magnetic_order": "none"}, "notes_on_the_results": {"notes": ["The free electrons' plasma energy is 4.46 eV (5.9 along a, 4.2 along b and 2.7 along c). The plasmon is given for light polarised along a, where the crystal conducts best. With the transitions between bands, the lowest plasmon lies at 3.23 eV, where that polarisation's ε₁ rises through zero and ε₂, with the free electrons' part, is 2.3. With such a loss a zero counts only if its width is under a fifth of its energy, and this one's is 0.42 eV. By axis, the lowest plasmons are: 3.23 eV along a, none under 8 eV (a zero at 0.57 eV is too damped) along b and none under 8 eV (a zero at 0.37 eV is too damped) along c.", "Up to 8 eV, the mean ε₂ of the transitions between bands has local peaks of 69 at 0.8 eV, 5.6 at 3.9 eV and 3.3 at 6.8 eV. For light polarised along a, the ε₂ of the transitions between bands is already over 1 at 0.3 eV, the lowest energy that is looked at, so no onset is given. It is over 1 at the plasmon, so no clear window, in which it would stay under 1, opens there.", "At 633 nm, by axis, ε is −15 + 6.0i along a, −17 + 14i along b and 0.11 + 11i along c. Depending on the polarisation, it reflects 83% along a, 75% along b and 44% along c, a contrast of 39 points.", "Between 0.5 and 5 eV, a small sphere of it in water absorbs with its most prominent peak at 2.93 eV, where its cross-section for each volume is 74 μm² per μm³ and ε is −3.2 + 2.1i for the polarisation that absorbs most. The sphere's plasmon needs ε₁ near −3.5 and a small ε₂.", "From 3.24 eV to 4.40 eV, ε₁ is negative for one polarisation and positive for another, and that is the widest of several such stretches. But to count as hyperbolic it has to be larger in size than ε₂ in both, and no such range is 0.05 eV wide. Within that stretch it comes nearest at 3.44 eV, where ε is 2.7 + 3.8i along a, −4.5 + 3.8i along b and 1.0 + 4.9i along c."]}, "run_times": {"this_property": ["r²SCAN single point with independent-particle optics (5 atoms, 600 k-points, 40 empty bands): 4.6 min on 4 vCPUs (AMD EPYC)."]}}